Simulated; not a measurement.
{"formula": "C18H16S2", "space_group": "P-1", "property": "band gap", "method": {"name": "HSE06, without phonons or spin–orbit coupling, but for the values that name the coupling", "program": "dft", "known_error": ""}, "notes": ["HSE06's band edges were sought on its k-mesh, at points where the ground state's bands lie at or near their edges, and where its own levels pointed to a narrower gap. So a place that symmetry doesn't fix is usually taken from those bands, and is only rough.", "Coordinates of k are in the reciprocal axes of the conventional cell."], "values": {"band_gap_eV": 2.41, "gap_type": "indirect, but nearly direct", "valence_top_at": "zone-boundary point k = (0, 0, 0.5)", "conduction_bottom_at": "near k = (−0.02, 0.3, 0.33)", "least_direct_gap_eV": 2.43, "least_direct_gap_at": "near k = (−0.02, 0.3, 0.33)", "band_gap_with_spin_orbit_eV": 2.41}, "structure": {"cell": {"a": 3.895, "b": 9.124, "c": 9.782, "alpha": 106, "beta": 89.51, "gamma": 96.9}, "sites": [["C", "2i", 0.0416, 0.1035, 0.1943], ["C", "2i", 0.0558, 0.9858, 0.0647], ["C", "2i", 0.0714, 0.7567, 0.8016], ["C", "2i", 0.0725, 0.6328, 0.6645], ["C", "2i", 0.1793, 0.8424, 0.0589], ["C", "2i", 0.1827, 0.7336, 0.9283], ["C", "2i", 0.2945, 0.9036, 0.3167], ["C", "2i", 0.2974, 0.8066, 0.1856], ["C", "2i", 0.4239, 0.6543, 0.1709], ["H", "2i", 0.1882, 0.4023, 0.3834], ["H", "2i", 0.1692, 0.5316, 0.681], ["H", "2i", 0.2338, 0.6721, 0.586], ["H", "2i", 0.2223, 0.5582, 0.1274], ["H", "2i", 0.2799, 0.6258, 0.9225], ["H", "2i", 0.3791, 0.8728, 0.4093], ["H", "2i", 0.3581, 0.3611, 0.9008], ["H", "2i", 0.5087, 0.6466, 0.2744], ["S", "2i", 0.1602, 0.0832, 0.36]], "relaxed_in": "r²SCAN+rVV10", "starting_structure": "a measured one from the Crystallography Open Database"}, "ground_state": {"method": "r²SCAN+rVV10", "program": "dft", "energy_above_hull_meV_per_atom": 124, "band_gap_eV": 1.81, "magnetic_order": "none"}, "notes_on_the_results": {"notes": ["At their nearest, the two edges' k-points lie 0.21 Å⁻¹ apart.", "Spin–orbit coupling doesn't change the gap in r²SCAN on this structure, and so is taken not to change HSE06's."]}, "run_times": {"this_property": ["HSE06 single point with band energies (36 atoms, 36 k-points, bands at 7 k-points): 23 s on 16 vCPUs (AMD EPYC).", "r²SCAN single point, 2 runs (36 atoms): 5 s (36 k-points) and 10 s (120 k-points) on 16 vCPUs (AMD EPYC).", "r²SCAN single point with band energies, 3 runs (36 atoms, 36 k-points): from 5 s (bands at 15 k-points) to 10 s (bands at 117 k-points) on 16 vCPUs (AMD EPYC), summing to 22 s.", "r²SCAN+SOC single point with band energies (36 atoms, 36 k-points, with a search for the band edges over many further k-points): 15 s on 16 vCPUs (AMD EPYC).", "Together these used 20 vCPU-minutes.", "Of these, the runs added for a study of the band edges with spin–orbit coupling (methods run: r²SCAN, r²SCAN+SOC) used 14 vCPU-minutes.", "A calculation may also rest on runs that weren't added for it."]}}